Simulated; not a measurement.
{"formula": "Mg6MnFeO8", "space_group": "P4/mmm", "property": "Bader charges", "method": {"name": "r²SCAN+U (U = 1.7 eV on Mn and 2.5 eV on Fe), with Bader's analysis of the density", "program": "our DFT code", "known_error": "In our tests on over 100 crystals, our DFT code's and VASP's mean charges of an element differed by 0.01 e in the median, and by about 0.3 e at most, in perchlorates, where our DFT code's match a calculation with all the electrons."}, "notes": ["Sites are numbered by element in the order of the structure's list, and are given only where an element's atoms differ by 0.05 e or more.", "A Bader charge is not an oxidation state: in a salt it's usually smaller, and in an alloy it also counts how the atoms share the space.", "Our own script averages the atoms' charges, and gives any maximum of the density on a bond between two like atoms of a non-metal or metalloid to those atoms.", "The remaining notes are on the crystal's structure and ground state.", "In our tests on oxides, the gap in r²SCAN with a U missed measured ones by 0.5 eV on average, and was about as often too wide as too narrow.", "r²SCAN+U can choose the wrong magnetic order, or give one to a crystal that really has none."], "caution": "The crystal's structure or ground state is in some doubt; see the notes after the results.", "structure": {"cell": {"a": 4.283, "c": 8.477}, "sites": [["Mg", "1a", 0, 0, 0], ["Mg", "1b", 0, 0, 0.5], ["Mg", "4i", 0, 0.5, 0.2528], ["Mn", "1c", 0.5, 0.5, 0], ["Fe", "1d", 0.5, 0.5, 0.5], ["O", "2e", 0, 0.5, 0.5], ["O", "2f", 0, 0.5, 0], ["O", "2g", 0, 0, 0.2493], ["O", "2h", 0.5, 0.5, 0.2554]], "relaxed_in": "r²SCAN+U (U = 1.7 eV on Mn and 2.5 eV on Fe)", "starting_structure": "a calculated one from the Materials Project"}, "values": {"mean_charges_e": {"Mg": 1.75, "Mn": 1.47, "Fe": 1.39, "O": -1.67}, "charges_of_unlike_sites_e": {"O1": -1.64, "O2": -1.65, "O3": -1.74, "O4": -1.64}, "mean_basin_volumes_Å3": {"Mg": 4.6, "Mn": 8.9, "Fe": 8.8, "O": 13.8}}, "ground_state": {"method": "r²SCAN+U", "program": "our DFT code", "energy_above_hull_meV_per_atom": 27, "magnetic_order": "antiferromagnetic", "kind_of_order_is_decided_in_this_method": false}, "notes_on_the_results": {"notes": ["The remaining notes are on the crystal's structure and ground state.", "The lowest calculated mixture of competing phases rests on the fitted energy of Fe, with which that metal's compounds are usually off by 0.1 eV for each of its atoms, and seldom by over 0.3. Alloys and other metal-rich compounds of Fe are left out in r²SCAN+U, and one of them might lower the mixture.", "The magnetic order is undecided, since a last start reached a state below the one that is given, and no other orders were tried there.", "Relaxed from bonds that are long and short in turn from ion to ion, which the starting structure's symmetry forbids, the crystal reaches a state with opposed spins that lies 5.9 meV per Mn or Fe atom below the state that is given, with a gap of about 2.7 eV. That shifts atoms by up to 0.07 Å, and the gain includes any tilts or other moves that come with it. So it would distort, and the values are the undistorted crystal's."]}, "run_times": {"this_property": ["Our DFT code, r²SCAN+U single point with Bader charges (32 atoms, 108 k-points, spin-polarised): 25 s on 16 vCPUs (AMD EPYC)."]}}